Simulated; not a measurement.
{"formula": "ErTl", "space_group": "Pm-3m", "property": "Bader charges", "method": {"name": "r²SCAN, with Bader's analysis of the density", "program": "our DFT code", "known_error": "In our tests on ten compounds of lanthanides with 4f in the core, our DFT code's charge on the lanthanide was 0.03 to 0.08 e higher than VASP's, and no other element's differed by more."}, "notes": ["A Bader charge is not an oxidation state: in a salt it's usually smaller, and in an alloy it also counts how the atoms share the space.", "Our own script averages the atoms' charges, and gives any maximum of the density on a bond between two like atoms of a non-metal or metalloid to those atoms.", "Electrons between the atoms, as in an electride, count as an atom's unless the density has a maximum there.", "The values leave out spin–orbit coupling.", "The remaining notes are on the crystal's structure and ground state.", "A real form can lie above another if it is made at high pressure or temperature. DFT can also misrank two forms, as r²SCAN puts rutile above anatase, and hcp Co above bcc.", "Er is calculated as trivalent, with its 4f electrons held in the core, so their moment and levels are left out. Its PAW file is pslibrary's, regenerated with an added f projector that was set by agreement with VASP.", "The ground state's values with spin–orbit coupling are our DFT code's without it, plus the changes that VASP finds in r²SCAN, since our DFT code can't add it with our PAW files that hold 4f electrons in the core."], "values": {"mean_charges_e": {"Er": 1.39, "Tl": -1.39}, "mean_basin_volumes_Å3": {"Er": 18.9, "Tl": 33.4}}, "structure": {"cell": {"a": 3.739}, "sites": [["Er", "1a", 0, 0, 0], ["Tl", "1b", 0.5, 0.5, 0.5]], "relaxed_in": "r²SCAN", "starting_structure": "a measured one from the Crystallography Open Database"}, "ground_state": {"method": "r²SCAN", "program": "our DFT code", "energy_above_hull_meV_per_atom": 21, "magnetic_order_without_4f_moments": "none"}, "notes_on_the_results": {"notes": ["The remaining notes are on the crystal's structure and ground state.", "The crystal lies 21 meV per atom above another structure of this formula, one built by analogy with a form of ErGa, in space group Cmcm."]}, "run_times": {"this_property": ["Our DFT code, r²SCAN single point with Bader charges (2 atoms, 4,394 k-points): 6 s on 4 vCPUs (AMD EPYC)."]}}